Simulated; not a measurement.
{"formula": "HgSb2", "space_group": "Cmcm", "property": "orbital make-up of the electronic states", "method": {"name": "r²SCAN+rVV10, with Löwdin's projections of the states", "program": "our DFT code", "known_error": "In our tests on 61 crystals, our DFT code and VASP agreed within 0.05 eV on a centre and 1 point on a share nine times in ten, but another choice of orbitals often changes a share by 10 to 60% of itself, and typically moves a centre by 0.1 eV, or by 0.3 for an early metal's d and 0.7 for a metal's p."}, "notes": ["Our DFT code projects the states on free atoms' orbitals, made orthogonal by Löwdin's method, and our own script averages over energy, so counts and shares are approximate.", "A shell's centre is the mean energy of the middle 80% of its filled states, over all its element's atoms, and its marks are the means around their 10% and 90% points. Its count includes its share of the bonds, so a formally empty shell has one too.", "Energies are from the Fermi level, and states are counted down to −17 eV. A shell may have gaps between its marks, so its centre is a mean and needn't be a level. Weight in a distant band can pull a mark far out, and the centre too.", "Densities of states are of both spins, and are converged to about 5%, except beside narrow peaks and in dips. Those at the Fermi level are averaged over about 0.1 eV, so beside a steep edge they take in its tail.", "The rest of the states lies in shells that aren't named, such as most elements' outer s, or in no orbital, as between the atoms. Most metals' empty p shells aren't projected on, so their neighbours' counts and shares take in part of that weight.", "These states are calculated without spin–orbit coupling, which would split Hg 5d and Sb 5p."], "caution": "The crystal's structure or ground state is in some doubt; see the notes after the results.", "values": {"filled_shells": {"Hg 5d": {"electrons_per_atom": 9.9, "centre_eV": -7.37, "lower_mark_eV": -7.7, "upper_mark_eV": -7.0}, "Sb 5s": {"electrons_per_atom": 1.8, "centre_eV": -9.45, "lower_mark_eV": -11.9, "upper_mark_eV": -4.0}, "Sb 5p": {"electrons_per_atom": 3.4, "centre_eV": -3.37, "lower_mark_eV": -8.0, "upper_mark_eV": -1.0}}, "states_at_the_fermi_level_per_eV_per_atom": 0.36, "mean_states_per_eV_per_atom_in_ranges_from_the_fermi_level": {"−1.5 to 0 eV": 0.36, "−0.3 to 0 eV": 0.28, "0 to 0.3 eV": 0.47, "0 to 1.5 eV": 0.5}, "shares_at_the_fermi_level_percent": {"Sb 5p": 70, "Sb 5s": 7, "Hg 5d": 2, "the rest": 21}, "states_at_the_fermi_level_per_eV_per_atom_of_its_element": {"Hg 5d": 0.017, "Sb 5s": 0.036, "Sb 5p": 0.38}}, "structure": {"cell": {"a": 4.237, "b": 13.432, "c": 6.02}, "sites": [["Hg", "4c", 0, 0.1624, 0.25], ["Sb", "4c", 0, 0.4874, 0.25], ["Sb", "4c", 0, 0.8392, 0.25]], "relaxed_in": "r²SCAN+rVV10", "starting_structure": "a calculated one from the Alexandria database"}, "ground_state": {"method": "r²SCAN+rVV10", "program": "our DFT code", "energy_above_hull_meV_per_atom": 56, "magnetic_order": "none"}, "notes_on_the_results": {"notes": ["Within 1.5 eV of the Fermi level the density of states, per eV and atom and averaged over about 0.1 eV, is highest (0.64) at +1.05 eV. Within 1.5 eV of the Fermi level it is lowest (0.26) at −0.20 eV.", "The remaining notes are on the crystal's structure and ground state.", "Another structure of this formula, one from Alexandria in space group P-3m1, lies 14 meV per atom below the crystal."]}, "run_times": {"this_property": ["Our DFT code, r²SCAN+rVV10 single point with density of states (6 atoms, 486 k-points, 2,816-point k-mesh for the density of states): 23 s on 16 vCPUs (AMD EPYC)."]}}